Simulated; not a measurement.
{"reaction": "PCl4 → PCl3 + Cl", "what": "Loss of Cl from phosphorus tetrachloride as a radical, in the gas", "about": "Each species is calculated as one uncharged molecule in vacuum, in its lowest form found, whatever its form in a real solid, liquid or vapour. Molecules are chosen to fill series, and some have never been made.", "series": ["Loss of Cl from MCl4 as a radical, in the gas", "Loss of Cl from PClₙ as a radical, in the gas"], "method": {"program": "The DFT code, in Gaussian basis sets, with all electrons and scalar relativity (X2C).", "structures": "Shapes, conformers and spins were searched with the learned potential OrbMol-v2. The lowest few of each spin were then relaxed in PBE0-D3(BJ), which also gave the harmonic vibrations. That used x2c-TZVPPall on C and H, and the energies' basis on other atoms.", "energies": "Single points on those structures, each with a search for lower electronic states, in x2c-TZVPPall (quadruple zeta from K on) with added diffuse functions, and with no counterpoise correction. Open shells are unrestricted, and so is a singlet where that lowers it. Each species has the spin that is lowest in ωB97M-V, which is the main method. ωB97M(2) is a double hybrid.", "CCSD(T)": "On restricted Hartree–Fock orbitals, in x2c-TZVPPall, plus MP2's change on going to x2c-QZVPPall with added diffuse functions. Hf to Hg instead have cc-pwCVTZ-PP and cc-pwCVQZ-PP, with core potentials. The valence is correlated, with any shells just under it, and the rest is frozen. It isn't extrapolated to a complete basis.", "thermal_terms": "An ideal gas at 1 bar, of rigid rotors with PBE0-D3(BJ)'s unscaled harmonic vibrations. The entropy of modes under about 100 cm⁻¹ is damped by Grimme's formula. Only one conformer counts, so entropies and free energies of floppy molecules are rough. All the methods share these terms, and the spin–orbit shift.", "charges_and_bond_orders": "Intrinsic charges and spin populations come from the DFT code's own form of intrinsic atomic orbitals, and bond orders are Wiberg–Mayer indices in similar orbitals.", "spin_orbit_coupling": "Only degenerate radicals' first-order lowering is counted, from their PBE0 orbitals, or for a free atom from the DFT code's built-in PBE atom."}, "check_against_measurements": "On 36 measured main-group bond enthalpies (nearly all to H, halogens or alkyls, and none of them to Ga or In), ωB97M-V is off by a mean of 10 kJ/mol (3.1%), and passes the marks that were set beforehand. Its changes between like molecules are 18% off, and 40 of the 40 clear ones have the right sign. The other methods' mean errors are PBE0-D3(BJ) 4.7% on 39, r²SCAN-D4 5.4% on 39, ωB97M(2) 3.3%, CCSD(T) 3.3% on 38. Cases that the two ωB97M functionals were probably fitted to don't count for those.", "check_of_the_search": "Of 139 random reactions that were searched again, with 2.5 times the effort and other random starts, 0 of 263 species and 2 of 32 saddles came out over 4 kJ/mol lower. The largest fall in a barrier was 41 kJ/mol (13%). The reaction enthalpies moved by a mean of 0.1 kJ/mol (0.04%). That leaves out 1 whose repeat hadn't ended.", "products_less_reactants": {"enthalpy_at_298_K_kJ_per_mol": {"ωB97M-V": 90.0, "PBE0-D3(BJ)": 111.0, "r²SCAN-D4": 120.9, "ωB97M(2)": 83.4, "CCSD(T)": 79.6}, "agreement": "The 5 values agree on its sign. They span 41 kJ/mol, or 46% of ωB97M-V's.", "its_parts_kJ_per_mol": {"ωB97M-V electronic energy": 95.3, "spin–orbit shift": -3.7, "PBE0-D3(BJ) zero-point energy": -2.9, "heating to 298 K": 1.4}, "PBE0-D3(BJ)_entropy_at_298_K_J_per_mol_K": 116, "ωB97M-V_Gibbs_energy_at_1_bar_kJ_per_mol": {"298 K": 56, "500 K": 32, "700 K": 8}, "D3(BJ)_dispersion's_part_of_PBE0's_value_kJ_per_mol": 7.8}, "the_broken_bond_in_PBE0-D3(BJ)": {"ligand": "Cl", "distances_Å": {"P–Cl": 2.145}, "bond_order": 0.75, "relaxed_force_constant_N_per_m": 122, "ligand's_intrinsic_charge_e": -0.28, "ligand's_Bader_charge_e": -0.42, "electronic_energy_to_part_the_unrelaxed_fragments_kJ_per_mol": 124, "their_relaxation_afterwards_kJ_per_mol": {"the rest": -8, "the ligand": 0}}, "ceilings_on_the_rate": {"method": "A rough ceiling, as no path was searched: the equilibrium constant, times the rate at which the two products would rejoin if every collision of hard spheres 5 Å across did so, and at most kT/h. A barrier to rejoining, a change of spin or the need to line up makes the real rate lower, perhaps by powers of ten. It's the forward rate alone, in the high-pressure limit, so a small molecule at a reactor's pressure can be far slower, and a surface far faster. The rates aren't checked against measurements, and an error of 10 kJ/mol changes one 8-fold at 300 °C. The methods share their entropies, whose error can be tenfold too, and isn't in the spread.", "200 °C": {"log10_of_the_rate_per_s": {"ωB97M-V": 6.0, "PBE0-D3(BJ)": 3.7, "r²SCAN-D4": 2.6, "ωB97M(2)": 6.7, "CCSD(T)": 7.2}, "spread_across_methods_in_powers_of_ten": 4.6, "in_ωB97M-V": {"set_by": "the products' parting", "ΔH_kJ_per_mol": 90, "log10_of_the_prefactor_of_exp(−ΔH/RT)_per_s": 15.9}}, "300 °C": {"log10_of_the_rate_per_s": {"ωB97M-V": 7.7, "PBE0-D3(BJ)": 5.8, "r²SCAN-D4": 4.9, "ωB97M(2)": 8.3, "CCSD(T)": 8.7}, "spread_across_methods_in_powers_of_ten": 3.8, "in_ωB97M-V": {"set_by": "the products' parting", "ΔH_kJ_per_mol": 90, "log10_of_the_prefactor_of_exp(−ΔH/RT)_per_s": 15.9}}, "400 °C": {"log10_of_the_rate_per_s": {"ωB97M-V": 8.9, "PBE0-D3(BJ)": 7.3, "r²SCAN-D4": 6.5, "ωB97M(2)": 9.4, "CCSD(T)": 9.7}, "spread_across_methods_in_powers_of_ten": 3.2, "in_ωB97M-V": {"set_by": "the products' parting", "ΔH_kJ_per_mol": 89, "log10_of_the_prefactor_of_exp(−ΔH/RT)_per_s": 15.8}}}, "species": [{"species": "PCl4", "name": "phosphorus tetrachloride", "formula": "Cl4P", "spin": "doublet", "⟨S²⟩_in_ωB97M-V": 0.756, "starts_relaxed": {"by the learned potential": 16, "by DFT, until clearly higher": 3}, "in_PBE0-D3(BJ)": {"bonds_to_the_centre": [{"ligand": "Cl", "count": 2, "distances_Å": {"P–Cl": 2.015}, "bond_order": 0.92, "relaxed_force_constant_N_per_m": 275, "ligand's_intrinsic_charge_e": -0.19}, {"ligand": "Cl", "count": 2, "distances_Å": {"P–Cl": 2.143}, "bond_order": 0.75, "relaxed_force_constant_N_per_m": 123, "ligand's_intrinsic_charge_e": -0.28}], "angles_degrees": {"Cl–P–Cl": [100, 104, 148]}, "centre's_charge_e": {"intrinsic": 0.95, "Bader": 1.9}, "centre's_intrinsic_spin_population": 0.41, "dipole_moment_D": 0.68, "highest_filled_level_eV": -6.89, "orbital_gap_eV": 2.85, "zero_point_energy_kJ_per_mol": 15.8, "entropy_at_298_K_J_per_mol_K": 362, "strongest_harmonic_infrared_bands_[cm⁻¹,km/mol]": [[210, 10], [320, 9], [399, 325], [523, 75], [555, 131]], "atoms_Å": "P 0.000 0.000 0.000; Cl -0.442 1.850 -0.665; Cl -1.047 -0.167 1.713; Cl 1.952 0.364 0.805; Cl -1.246 -1.163 -1.303"}}, {"species": "PCl3", "name": "phosphorus trichloride", "formula": "Cl3P", "spin": "singlet", "starts_relaxed": {"by the learned potential": 16, "by DFT, until clearly higher": 3}, "in_PBE0-D3(BJ)": {"bonds_to_the_centre": [{"ligand": "Cl", "count": 3, "distances_Å": {"P–Cl": 2.048}, "bond_order": 0.94, "relaxed_force_constant_N_per_m": 245, "ligand's_intrinsic_charge_e": -0.24}], "angles_degrees": {"Cl–P–Cl": [101]}, "centre's_charge_e": {"intrinsic": 0.71, "Bader": 1.65}, "dipole_moment_D": 0.5, "highest_filled_level_eV": -8.23, "orbital_gap_eV": 6.86, "zero_point_energy_kJ_per_mol": 12.9, "entropy_at_298_K_J_per_mol_K": 312, "strongest_harmonic_infrared_bands_[cm⁻¹,km/mol]": [[258, 1], [506, 293], [519, 27]], "atoms_Å": "P 0.000 0.000 0.000; Cl 1.656 -1.009 -0.658; Cl 0.796 1.861 0.313; Cl -0.116 -0.686 1.926"}}, {"species": "Cl", "name": "chlorine atom", "formula": "Cl", "smiles": "[Cl]", "spin": "doublet", "⟨S²⟩_in_ωB97M-V": 0.752}], "run_times": ["search over shapes, conformers and spins, with the learned potential OrbMol-v2, 2 runs (4 to 5 atoms): 16 to 22 s each on 4 vCPUs (AMD EPYC).", "PBE0-D3(BJ) relaxations and vibrations, in the DFT code, 3 runs (1 to 5 atoms): 5 to 167 s each on 4 vCPUs (AMD EPYC, Intel Xeon).", "single points in four functionals, with PBE0's charges and bond orders, in the DFT code, 3 runs (1 to 5 atoms): 7 to 29 s each on 4 vCPUs (AMD EPYC, Intel Xeon).", "CCSD(T) in a triple-zeta basis, and MP2 in a quadruple-zeta one, in the DFT code, 2 runs (4 to 5 atoms): 8 to 99 s each on 8 vCPUs (AMD EPYC).", "CCSD(T) in a triple-zeta basis, and MP2 in a quadruple-zeta one, in the DFT code (1 atoms): 4 s on 4 vCPUs (AMD EPYC).", "PBE0-D3(BJ) single points of the two unrelaxed fragments, in the DFT code (4 atoms): 6 s on 4 vCPUs (AMD EPYC)."]}